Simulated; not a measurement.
{"formula": "Mg2HfRh3", "space_group": "P-3m1", "property": "relaxed structure and formation energy", "method": {"name": "r²SCAN", "program": "dft", "known_error": "On alloys and other crystals with few anions or none in our tests, it missed measured formation enthalpies by 0.05 eV per atom and volumes by 1.5% on average. Its competing phases and elements may have used one too. Put on one zero, their energies agreed within 0.13 meV per atom in nine of ten, but about one magnetic run in fifty ended in another state."}, "notes": ["A learned potential took the relaxation's first steps, and DFT finished it. No distortion of lower symmetry was looked for, except any that an order of spins or orbitals brings, so the crystal may be unstable against one.", "The values with spin–orbit coupling rest on a further run, with no atom moved. All the others leave it out.", "The hull is built from a list of measured and predicted phases of these elements, in the same method. Most of those were relaxed by a learned potential and then loosely by DFT, which in a few left the potential's cell as it was.", "In our tests the cohesive energies of 22 transition metals missed by 0.4 eV per atom on average, and a compound carries its elements' errors in proportion.", "The states at the Fermi level are averaged over about 0.1 eV.", "A label such as Rh1 counts that element's sites, in the structure's order.", "The formation energy is relative to hcp Mg, hcp Hf and fcc Rh."], "values": {"formation_energy_eV_per_atom": -0.804, "energy_above_hull_meV_per_atom": 0, "cohesive_energy_eV_per_atom": 5.15, "band_gap_eV": 0.0, "states_at_fermi_level_per_eV_per_atom": 0.25, "unenhanced_sommerfeld_coefficient_mJ_per_K2_per_mol_of_atoms": 0.59, "density_g_per_cm3": 9.58, "volume_Å3_per_atom": 15.47, "magnetic_order": "none", "formation_energy_with_spin_orbit_eV_per_atom": -0.803, "band_gap_with_spin_orbit_eV": 0.0, "states_at_fermi_level_with_spin_orbit_per_eV_per_atom": 0.25, "dimensions_of_bonding": 3, "is_polar": false, "nearest_neighbours_Å": {"Mg–Rh": 2.67, "Hf–Rh": 2.71}, "neighbours": {"Mg": "8 Rh at 2.67 to 2.75 Å, 3 Mg at 3.08 Å and 3 Hf at 3.17 Å", "Hf": "8 Rh (2 at 2.71 and 6 at 2.72 Å) and 6 Mg at 3.17 Å", "Rh1": "6 Mg at 2.71 Å, 2 Hf at 2.71 Å and 6 Rh at 3.15 Å", "Rh2": "5 Mg (1 at 2.67, 3 at 2.74 and 1 at 2.75 Å), 3 Hf at 2.72 Å and 6 Rh (3 at 3.13 and 3 at 3.15 Å)"}, "lowest_mixture_of_other_formulas": [{"formula": "Mg3HfRh4", "space_group": "P4/mmm", "share_of_atoms": 0.667, "formation_energy_eV_per_atom": -0.738, "structure_is_from": "OQMD"}, {"formula": "MgHfRh2", "space_group": "Fm-3m", "share_of_atoms": 0.333, "formation_energy_eV_per_atom": -0.906, "structure_is_from": "the Materials Project"}], "energy_above_that_mixture_meV_per_atom": -9}, "structure": {"cell": {"a": 4.449, "c": 5.415}, "sites": [["Mg", "2d", "1/3", "2/3", 0.343], ["Hf", "1a", 0, 0, 0], ["Rh", "1b", 0, 0, 0.5], ["Rh", "2d", "1/3", "2/3", 0.8356]], "relaxed_in": "r²SCAN", "before_relaxation": {"source": "a guess, made by putting other elements into another crystal's structure, and relaxing or resizing it with learned potentials", "space_group": "P-3m1", "cell": {"a": 4.433, "c": 5.427}, "sites": [["Mg", "2d", "1/3", "2/3", 0.3457], ["Hf", "1a", 0, 0, 0], ["Rh", "1b", 0, 0, 0.5], ["Rh", "2d", "1/3", "2/3", 0.8393]]}}, "notes_on_the_results": {"notes": ["Another structure of this formula, one from Alexandria in space group P-3m1 too, lies 4 meV per atom above the crystal, which counts as a tie, and has nearly the same volume.", "The relaxed crystal is itself among the listed phases, one built by analogy with a form of ScMg₂Rh₃.", "No lower state came from starting with parallel spins."]}, "run_times": {"relaxation_and_ground_state": ["The learned potential PET-MAD, first guess at the structure, which DFT may not use (6 atoms): 10 s on 4 vCPUs (Intel Xeon).", "r²SCAN single point, 5 runs (6 atoms): from 6 s (448 k-points, light settings) to 17 s (448 k-points, spin-polarised, light settings) on 4 vCPUs (AMD EPYC), summing to 59 s.", "r²SCAN relaxation (6 atoms, 525 k-points, 5 steps): 16 s on 4 vCPUs (AMD EPYC).", "r²SCAN single point with band energies (6 atoms, 486 k-points, bands at 231 k-points): 22 s on 4 vCPUs (AMD EPYC).", "r²SCAN single point with density of states (6 atoms, 243 k-points, 1,944-point k-mesh for the density of states): 14 s on 4 vCPUs (AMD EPYC).", "r²SCAN+SOC single point with density of states (6 atoms, 243 k-points, 1,944-point k-mesh for the density of states): 14 s on 16 vCPUs (AMD EPYC).", "Together these used 12 vCPU-minutes."]}}